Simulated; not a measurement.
{"material": "amorphous Hf₅₆Al₃₅Si₉ oxynitride with 30% N", "nominal_atomic_percent": {"Al": 13.53, "Hf": 21.65, "N": 18.4, "O": 42.94, "Si": 3.48}, "how_its_cells_were_made": "The learned potential PET-MAD-S 1.6 cooled 6 melts of about 100 atoms (starting temperature 4000 to 4400 K) at 88 to 260 K/ps, with its pressure corrected to DFT's, to 45% of their starting temperature, and then to 300 K in a few ps. VASP, in r²SCAN+rVV10 without spin, then relaxed each glass's atoms and volume at 0 K. Springs kept the hot anions from pairing. So fast a quench leaves more disorder than a real glass has, and the composition may really crystallise or unmix.", "cell": "Number 6 of 6. One cell's values scatter about the glass's.", "atoms_in_the_cell": {"Al": 13, "Hf": 22, "N": 19, "O": 43, "Si": 4}, "structure": {"method": "A learned potential's quench, last relaxed in r²SCAN+rVV10 by our DFT code.", "cubic_cell_side_angstrom": 10.559, "positions_angstrom": {"Al": [[9.86, 2.26, 2.51], [6.14, 10.28, 3.97], [4.47, 10.27, 1.32], [8.21, 3.16, 8.56], [7.23, 6.6, 0.12], [8.22, 3.51, 0.54], [8.02, 8.8, 2.55], [4.66, 7.8, 6.09], [6.72, 1.65, 6.11], [8.99, 0.53, 4.57], [9.99, 8.29, 4.8], [2.26, 8.6, 4.32], [6.57, 5.83, 7.83]], "Hf": [[2.62, 0.48, 9.8], [1.79, 4.72, 2.82], [3.7, 2.15, 2.77], [5.07, 8.54, 8.89], [2.29, 6.22, 8.4], [4.28, 4.72, 5.78], [9.51, 5.91, 2.4], [7.91, 9.25, 7.12], [0.92, 3.92, 10.5], [9.58, 6.21, 7.93], [9.21, 4.06, 5.29], [7.4, 6.84, 4.95], [2.38, 7.47, 0.94], [0.49, 9.35, 7.19], [5.01, 7.18, 2.88], [1.26, 1.0, 4.45], [3.54, 0.45, 6.43], [6.1, 1.08, 9.35], [4.31, 4.82, 0.74], [0.82, 3.27, 7.52], [8.53, 9.35, 10.08], [6.38, 3.91, 3.54]], "N": [[6.39, 7.51, 6.79], [0.49, 5.04, 8.92], [7.92, 0.03, 3.18], [10.35, 10.05, 5.1], [3.3, 6.12, 2.22], [6.45, 8.45, 3.83], [8.0, 2.57, 2.12], [6.81, 9.7, 8.82], [4.56, 10.25, 10.04], [4.22, 1.56, 8.1], [0.04, 5.14, 3.96], [5.55, 0.72, 2.46], [9.23, 7.84, 6.4], [9.01, 7.56, 3.48], [9.51, 9.91, 8.37], [1.94, 2.51, 9.31], [5.61, 5.73, 4.42], [0.4, 0.82, 2.42], [0.37, 5.01, 6.47]], "O": [[3.14, 0.92, 1.28], [7.06, 1.95, 7.76], [2.11, 9.75, 5.64], [2.02, 10.29, 8.09], [0.73, 6.26, 1.47], [5.87, 6.03, 1.37], [1.46, 8.82, 2.73], [4.04, 8.61, 1.71], [4.68, 3.16, 4.54], [7.98, 4.97, 8.63], [7.36, 8.17, 1.01], [5.62, 4.56, 7.14], [1.71, 1.83, 6.31], [8.59, 7.37, 9.44], [9.66, 9.25, 1.32], [9.41, 2.98, 7.15], [3.22, 7.75, 9.58], [7.02, 2.85, 10.0], [1.98, 2.86, 3.67], [3.64, 6.57, 6.88], [3.86, 8.02, 4.52], [8.21, 5.46, 6.3], [2.51, 5.3, 4.74], [9.55, 3.06, 9.95], [1.06, 7.44, 5.03], [9.82, 2.17, 4.37], [1.48, 9.59, 0.34], [2.57, 5.54, 10.31], [5.45, 0.57, 5.46], [10.51, 3.76, 1.8], [5.95, 6.65, 9.37], [4.33, 9.24, 7.12], [4.47, 3.74, 9.65], [7.33, 2.9, 5.06], [8.07, 5.04, 3.71], [2.91, 4.12, 7.5], [7.43, 0.43, 0.46], [7.86, 0.29, 5.89], [8.3, 5.29, 0.84], [3.22, 0.67, 4.15], [0.83, 7.52, 8.01], [2.68, 3.59, 1.35], [5.16, 3.45, 1.99]], "Si": [[3.51, 3.01, 8.61], [0.58, 9.88, 1.72], [7.23, 1.04, 1.98], [1.02, 5.79, 5.17]]}}, "density": {"method": "The volume that VASP's r²SCAN+rVV10 gave after the learned potential's quench.", "known_error": "It was 4% from the measured density (root mean square) in 45 oxide glasses and dense films.", "g_per_cm3": 7.54}, "thermal_conductivity": {"method": "Calculated by the harmonic theory of Allen and Feldman, in r²SCAN+rVV10 without spin, by our plane-wave PAW DFT code. That relaxed the cell's atoms again at its volume, to 0.003 eV/Å, and found its force constants by perturbation theory, at 500 eV and Γ. They were interpolated to 4×4×4 wavevectors, with the long-ranged forces of the Born charges. A mode's diffusivity sums its couplings to the others by the heat flux, and we gave that sum's delta function a Gaussian's standard deviation of 1.3 meV, which is four spacings of the lower half of the modes. The modes have Bose–Einstein statistics, and the structure is frozen at every temperature. Anharmonicity, the long free paths of sound waves, any electrons' heat and a film's interfaces are left out.", "known_error": "It usually reads low, and it failed its check on films. For about 55 bulk oxide glasses at room temperature, it gave a median 0.8 of the measured value, and 0.65 to 1.1 for eight in ten. About a quarter of those were measured as diffusivities, which we multiplied by our own heat capacities. For 19 oxide and nitride films the median was 0.8 too, but that range was 0.5 to 1.6, and it predicted the changes between one laboratory's films no better than assuming none. In–Zn and In–Ga–Zn oxides read 0.45 to 0.75, and no oxide of Hf or Zr could be checked. Other temperatures are nearly unchecked, and the cold values can be much lower still, as Si₃N₄'s was at 100 K.", "at_300_k_w_per_m_k": 0.864, "along_x_y_and_z_at_300_k_w_per_m_k": [0.87, 0.829, 0.894], "by_temperature_w_per_m_k": {"100 K": 0.365, "150 K": 0.539, "200 K": 0.678, "250 K": 0.785, "300 K": 0.864, "400 K": 0.967, "500 K": 1.03, "600 K": 1.06}}, "dielectric_response": {"method": "Perturbation theory in r²SCAN+rVV10 by our DFT code, on a shifted 2×2×2 mesh, with the ions' part from the harmonic modes at Γ. One soft mode can dominate that part in a cell.", "known_error": "These weren't themselves checked against measurements. In 356 oxide cells both constants were a median 2% above those of a method in VASP, whose static constant erred by about 25% against measured oxides. That one was 1.6 to 1.8 times too high for five of nine films with much La or Zr, and only 0.4 to 0.6 of the four highest measured constants, those of Nb₂O₅, SrTa₂O₆, LaLuO₃ and a bismuth borate.", "electronic_dielectric_constant": 4.59, "static_dielectric_constant": 18.1, "mean_born_charges_e": {"Al": 2.94, "Hf": 4.79, "N": -2.86, "O": -2.39, "Si": 3.32}}, "notes_on_the_results": {"remarks": ["1 of the 6 melts showed Bragg peaks at first, and ended amorphous only when cooled again, faster."]}, "run_times": ["r²SCAN+rVV10 relaxation, perturbation theory with a field and Allen–Feldman sums in our DFT code (101 atoms): 781 s on 16 vCPUs (AMD EPYC)."]}